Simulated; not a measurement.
{"formula": "MgHfRh2", "space_group": "P4/mmm", "property": "optical response and colour of a metal", "method": {"name": "r²SCAN", "program": "dft", "known_error": "In our tests on 21 metals, its reflectance near 633 nm missed the measured one by 4 percentage points in the median, but by 19 to 28 in copper, TiN and AuAl₂, and in an earlier test by 38 in VN."}, "notes": ["The spectrum is that of independent particles, without local fields or spin–orbit coupling. The free electrons' damping isn't calculated, but taken as 0.1 eV. The transitions between bands are smeared by 0.1 eV, and their lifetimes, which would smooth peaks and dips, are left out.", "A reflectance is a flat surface's at normal incidence, and the colour is that of its mirror reflection in daylight. They and ε are means over polarisations. The film is free-standing and has that mean ε, and the sunlight is AM1.5G. The sphere is far smaller than the wavelength, and a value for a range is a mean over photon energy.", "The lowest plasmon is taken as the first energy at which ε₁ rises through zero with an ε₂ under 2, or under 5 if that zero is sharp. The strongest peak of energy loss can lie far higher. Over 8 eV ε₁ often grazes zero, so the plasmon can be many eV wide, and another zero could have counted. Its energy hasn't been tested against measurement."], "values": {"unscreened_plasma_energy_of_free_electrons_eV": 2.9, "least_unscreened_plasma_energy_over_polarisations_eV": 2.79, "polarisation_of_plasmon_and_onset": "none, as they are those of the mean ε", "lowest_plasmon_eV": 14.61, "interband_onset_eV": null, "reflectance_percent": {"450 nm": 50, "550 nm": 51, "633 nm": 54, "650 nm": 55}, "permittivity_at_633_nm": {"ε1": -1.2, "ε2": 20}, "interband_ε2": {"0.5 eV": 25, "0.75 eV": 59, "1 eV": 61, "1.25 eV": 38, "1.5 eV": 28, "2 eV": 19, "3 eV": 11, "5 eV": 14}, "plasmonic_quality_−ε1/ε2_at_633_nm": 0.06, "colour_CIELAB": {"L*": 77, "a*": 2, "b*": 2, "C*": 2}, "sunlight_absorbed_by_an_opaque_piece_percent": 43, "daylight_through_a_10_nm_film_percent": 26, "width_of_hyperbolic_range_eV": 0.0, "absorption_of_a_small_sphere_in_water_um2_per_um3": {"400 to 700 nm": 16, "700 to 1350 nm": 4.5}, "mean_interband_ε2_from_800_to_2500_nm": 46}, "structure": {"cell": {"a": 4.403, "c": 3.267}, "sites": [["Mg", "1a", 0, 0, 0], ["Hf", "1c", 0.5, 0.5, 0], ["Rh", "2e", 0, 0.5, 0.5]], "relaxed_in": "r²SCAN", "starting_structure": "a calculated one from the Open Quantum Materials Database"}, "ground_state": {"method": "r²SCAN", "program": "dft", "energy_above_hull_meV_per_atom": 21, "magnetic_order": "none"}, "notes_on_the_results": {"notes": ["The free electrons' plasma energy is 2.90 eV (2.9 across c and 2.8 along c). The mean ε₁ first rises through zero at 0.35 eV, but with an ε₂ of 31 that is too damped to count as a plasmon. The lowest zero that is sharp, or has little loss, is the plasmon at 14.61 eV.", "Up to 8 eV, the mean ε₂ of the transitions between bands has local peaks of 65 at 0.9 eV and 14 at 4.8 eV. It is already over 1 at 0.3 eV, the lowest energy that is looked at, so no onset is given. A clear window, in which it stays under 1 just above the plasmon, is looked for only where the plasmon lies under 5 eV.", "At 633 nm, by axis, ε is −3.1 + 22i across c and 2.5 + 14i along c. Depending on the polarisation, it reflects 58% across c and 45% along c, a contrast of 13 points.", "The absorption of a small sphere of it in water has no strong, clear peak between 0.5 and 5 eV, but rises to 38 μm² per μm³ by 5 eV. The sphere's plasmon needs ε₁ near −3.5 and a small ε₂.", "From 1.82 eV to 2.66 eV, ε₁ is negative for one polarisation and positive for another, and that is the widest of several such stretches. But to count as hyperbolic it has to be larger in size than ε₂ in both, and no such range is 0.05 eV wide. Within that stretch it comes nearest at 2.08 eV, where ε is −3.2 + 20i across c and 4.4 + 14i along c.", "The remaining notes are on the crystal's structure and ground state.", "The crystal lies 21 meV per atom above another structure of this formula, one from the Materials Project in space group Fm-3m."]}, "run_times": {"this_property": ["r²SCAN single point with independent-particle optics (4 atoms, 882 k-points, 441-point k-mesh for the optics, 72 bands, k·p interpolation between the k-points): 69 s on 4 vCPUs (Intel Xeon)."]}}